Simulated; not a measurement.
{"formula": "CsIr(SO4)2", "space_group": "C2/m", "property": "refractive index and optical absorption", "method": {"name": "r²SCAN by independent particles, moved to HSE06's gap, without excitons, local fields, phonons or spin–orbit coupling", "program": "dft", "known_error": "In our tests on 54 crystals with direct gaps over 1.2 eV, it missed the refractive index measured below the gap by 3% on average, while Abbe numbers were about a quarter too high, and absorption near the edge was often only half the measured."}, "notes": ["If p, d or f levels of Ir form a band edge, spin–orbit coupling mixes them, which can brighten a weak or forbidden transition, though not one that parity forbids, and can shrink the spread between polarisations.", "If this gap lies between the filled and the empty d levels of Ir, excitations within that shell can absorb light far below it.", "The onsets share the error of HSE06's gap. We have no test on such crystals, and in our tests on nine compounds of Pd, Pt or Ir without moments, none an oxide, fluoride or chloride, HSE06 missed the measured gap by 0.3 eV on average, either way.", "Coordinates of k are in the reciprocal axes of the conventional cell.", "The remaining notes are on the crystal's structure and ground state.", "In our tests on compounds of Rh, Ir, Pd, Pt or Au with oxygen or a halogen, the gap in r²SCAN was typically 30 to 50% narrower than HSE06's, which may itself be too wide."], "caution": "Some of these results are doubtful; see the notes after them.", "values": {"refractive_index_at_long_wavelengths": 1.72, "electronic_permittivity": 2.95, "refractive_index_at_589_nm": 1.74, "refractive_index_at_589_nm_by_polarisation": {"at 39° from a": 1.72, "at 31° from c": 1.74, "along b": 1.75}, "birefringence_at_long_wavelengths": 0.021, "birefringence_at_589_nm": 0.026, "abbe_number": 45, "onset_of_direct_absorption_at_1_per_μm_eV": 4.17, "onset_above_band_gap_eV": 0.51, "onset_of_direct_absorption_at_10_per_μm_eV": 6.13, "direct_absorption_at_589_nm_per_μm": 0, "efficiency_of_an_ideal_solar_cell_0.5_μm_thick_by_direct_absorption_percent": 0.0}, "structure": {"cell": {"a": 8.072, "b": 5.232, "c": 8.676, "beta": 98.02}, "sites": [["Cs", "2a", 0, 0, 0], ["Ir", "2c", 0, 0, 0.5], ["S", "4i", 0.3824, 0, 0.6773], ["O", "4i", 0.2552, 0, 0.5368], ["O", "4i", 0.3191, 0, 0.8253], ["O", "8j", 0.0078, 0.2684, 0.3285]], "relaxed_in": "r²SCAN", "starting_structure": "a calculated one, made by putting other elements into a structure from the Materials Project or the Crystallography Open Database and relaxing it with the learned potential PET-OMat"}, "ground_state": {"method": "r²SCAN", "program": "dft", "energy_above_hull_meV_per_atom": 0, "magnetic_order": "none"}, "notes_on_the_results": {"notes": ["Every transition is moved up by 1.47 eV, which makes the least direct gap 3.68 eV, as in HSE06. The band gap in HSE06 is 3.66 eV, and without phonons nothing is absorbed between the two.", "The transition across r²SCAN's least direct gap, at a point near k = (0.33, 0.5, −0.42), is forbidden or nearly so: its Kane energy 2|p|²/m is under 0.01 eV. No transition at that point up to 3.0 eV higher has a mean Kane energy of 1 eV.", "Direct absorption that is under 1 per μm, but can still matter in a thick piece, begins at the least direct gap of 3.68 eV.", "Some polarisation reaches 1 per μm at 4.15 eV, but from 5.39 to 6.02 eV none does, and only at 6.38 eV do they all. The first polarisation lies along b and the last at 40° from a, 90° apart. In between, the strongest absorption falls back to 0.00 per μm, at 5.96 eV.", "Up to 11 eV, the mean ε₂, smoothed by 0.1 eV, has peaks of 0.39 at 4.9 eV, 2.4 at 6.9 eV and 2.3 at 8.7 eV.", "A weaker band lies below the main absorption, and the onset at 1 per μm may be either's."]}, "run_times": {"this_property": ["HSE06 single point with band energies (12 atoms, 64 k-points, bands at 5 k-points): 15 s on 16 vCPUs (AMD EPYC).", "r²SCAN single point with independent-particle optics (12 atoms, 96 k-points, 24-point k-mesh for the optics, 87 bands, k·p interpolation between the k-points): 3.9 min on 4 vCPUs (Intel Xeon).", "r²SCAN single point with independent-particle optics (12 atoms, 96 k-points, 1 k-point for the optics, 23 empty bands): 11 s on 4 vCPUs (AMD EPYC).", "Together these used 20 vCPU-minutes."]}}